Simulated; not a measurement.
{"material": "amorphous Si₆₇N₃₃ at 2.565 g/cm³", "family": "covalent amorphous films", "design": {"base": "Si", "second": "N", "second_percent": 33, "third": null, "third_percent": 0, "fourth": null, "fourth_percent": 0, "packing": 97}, "nominal_atomic_percent": {"N": 33.0, "Si": 67.0}, "method": "One cell of this glass, which learned potentials quenched from the melt and DFT then relaxed. One cell's values scatter about the glass's. Springs hindered gas molecules from forming while it was hot, and where there is Si they also hinder any O from bonding to C or H. The density is an input. So fast a quench leaves far more dangling bonds than a real film has, and the composition may really crystallise or unmix. VASP then calculated the cells in r²SCAN+rVV10 at one k-point, without spin. A cell counts as relaxed if no force is over 0.15 eV/Å. A learned potential proposes how the ions follow a strain or a field, and directions in which it slides are pinned. That can leave one cell's modulus a fifth too high. The moduli are Voigt's averages, an upper bound. Neighbours are counted within 0.4 Å of the sum of their covalent radii but not across four-membered rings, and their means are over the atoms other than hydrogen. The mean bond length averages each kind of bond's median, and leaves out bonds to hydrogen. The formation energy is from the elements' crystals and molecules, whose runs had their own cutoff and k-meshes, with no correction. The electrons' responses are plain r²SCAN's. The spectrum is of independent electrons on a finer mesh, with the empty bands raised by HSE06's shift. The index is at 633 nm, from ε∞ in a finite field, with that spectrum's dispersion. A defect's absorption can pull a cell's index below √ε∞.", "check_against_measurements": {"summary": "Against measurements on deposited films, at their measured densities, this method's mean error, and its root-mean-square error in a change, were: Young's modulus 15% high and 31% (9 cases, and 4 with no value); index 31% high and 76% (10 cases, and 7 with no value); dielectric constant κ 4% low and 23% (13 cases, and 1 with no value). Over amorphous materials of all sorts, they were 1% high and 2% for 50 bond lengths, and 1% high and 13% for 53 coordination numbers. The index did no better than predicting no change. No formation energy or thermal conductivity was compared.", "properties": {"Young's modulus": {"bar": "missed, with an error in a change of 31%, against a bar of 22% and 143% for predicting no change", "least_change_taken_as_resolved": "37%"}, "dielectric constant κ": {"bar": "missed, with an error in a change of 23%, against a bar of 15% and 40% for predicting no change", "least_change_taken_as_resolved": "27%"}, "mean bond length": {"bar": "missed, with an error in a change of 2.7% among films, against a bar of 2% and 22% for predicting no change", "least_change_taken_as_resolved": "4%"}, "mean coordination number": {"bar": "missed, with an error in a change of 13% (15% among films), against a bar of 10% and 69% for predicting no change", "least_change_taken_as_resolved": "17%"}}, "failed": {"refractive index": "an error in a change of 76%, against a bar of 3.5% and 18% for predicting no change"}}, "atoms_in_the_cell": {"N": 32, "Si": 65}, "density_g_per_cm3": 2.565, "youngs_modulus_gpa": 162.434, "mean_coordination": 3.649, "mean_bond_length_angstrom": 2.03, "formation_energy_ev_per_atom": -0.448, "pressure_gpa": -1.556, "bulk_modulus_gpa": 104.873, "shear_modulus_gpa": 65.4, "failures": [], "structure_from_the_learned_potential": {"cubic_cell_side_angstrom": 11.375, "positions_angstrom": {"N": [[1.46, 8.145, 7.503], [7.178, 10.373, 5.606], [9.864, 10.975, 6.533], [3.519, 8.82, 5.823], [3.959, 6.259, 0.593], [2.392, 6.222, 5.551], [11.285, 1.037, 10.94], [10.32, 6.533, 4.813], [8.461, 5.212, 6.201], [5.107, 9.59, 3.499], [2.813, 2.32, 4.185], [7.569, 10.523, 2.878], [3.174, 4.96, 3.046], [0.533, 1.517, 5.012], [7.686, 2.244, 2.478], [1.898, 3.605, 6.619], [0.928, 8.5, 4.666], [9.475, 3.767, 4.088], [8.866, 8.223, 6.626], [4.402, 4.172, 5.503], [0.801, 4.434, 4.205], [5.244, 3.234, 2.956], [9.627, 2.463, 6.474], [9.46, 0.932, 4.068], [10.413, 2.54, 1.823], [9.64, 9.478, 4.249], [9.968, 11.059, 1.669], [5.576, 0.852, 4.12], [2.88, 11.125, 4.201], [10.588, 5.477, 2.226], [1.14, 0.712, 2.174], [7.045, 3.013, 5.163]], "Si": [[3.732, 7.994, 0.439], [8.878, 4.462, 9.028], [8.944, 8.443, 8.422], [4.723, 8.762, 7.099], [7.415, 9.208, 1.671], [8.508, 4.362, 11.276], [7.232, 5.103, 7.437], [3.546, 9.461, 4.193], [5.875, 3.62, 6.31], [1.093, 9.628, 8.399], [3.853, 5.788, 8.456], [3.112, 4.905, 1.316], [10.249, 2.749, 8.104], [4.353, 11.187, 10.013], [2.281, 0.274, 8.359], [8.637, 3.628, 5.55], [10.595, 5.052, 3.885], [10.058, 0.967, 9.658], [7.699, 7.012, 2.347], [2.256, 3.165, 10.061], [1.633, 8.948, 1.051], [4.213, 0.781, 7.07], [9.518, 6.591, 6.327], [10.043, 7.148, 1.986], [10.261, 10.472, 8.204], [5.345, 5.266, 0.145], [1.143, 4.709, 0.002], [7.35, 6.431, 0.09], [1.354, 3.052, 5.092], [2.277, 7.577, 8.974], [10.243, 1.065, 5.603], [3.093, 4.923, 6.476], [0.489, 6.677, 10.183], [4.384, 8.88, 9.643], [5.14, 9.563, 1.683], [6.845, 8.039, 9.681], [10.152, 6.385, 8.607], [6.436, 0.383, 9.029], [10.912, 8.36, 0.146], [9.222, 10.82, 3.205], [7.285, 2.474, 0.763], [3.967, 0.964, 4.806], [10.544, 4.154, 1.077], [4.998, 3.15, 1.211], [3.95, 3.719, 3.891], [9.285, 2.381, 3.096], [11.028, 1.008, 1.292], [4.437, 3.915, 9.7], [1.959, 5.792, 3.923], [8.834, 9.731, 5.758], [2.29, 11.228, 1.101], [9.153, 10.121, 0.381], [1.649, 0.881, 3.786], [2.011, 7.896, 5.92], [6.367, 10.649, 4.073], [1.637, 0.95, 10.554], [4.524, 0.393, 0.925], [5.846, 6.883, 7.914], [10.703, 8.095, 4.058], [6.105, 10.609, 7.008], [1.904, 8.106, 3.199], [5.446, 2.361, 8.221], [6.463, 2.293, 3.688], [1.302, 2.729, 7.999], [8.028, 0.615, 10.714]]}}, "structure_relaxed_by_dft": {"cubic_cell_side_angstrom": 11.375, "positions_angstrom": {"N": [[1.472, 8.13, 7.527], [7.164, 10.376, 5.594], [9.873, 10.972, 6.517], [3.523, 8.814, 5.819], [3.956, 6.236, 0.589], [2.385, 6.216, 5.583], [11.294, 1.04, 10.915], [10.348, 6.528, 4.797], [8.481, 5.227, 6.182], [5.076, 9.611, 3.459], [2.816, 2.333, 4.203], [7.557, 10.53, 2.871], [3.182, 4.982, 3.075], [0.538, 1.506, 5.015], [7.674, 2.246, 2.469], [1.914, 3.592, 6.633], [0.924, 8.512, 4.685], [9.486, 3.758, 4.073], [8.867, 8.223, 6.595], [4.415, 4.191, 5.532], [0.806, 4.424, 4.224], [5.247, 3.238, 2.981], [9.633, 2.466, 6.457], [9.456, 0.932, 4.053], [10.398, 2.533, 1.792], [9.637, 9.481, 4.224], [9.96, 11.049, 1.647], [5.569, 0.861, 4.17], [2.867, 11.13, 4.211], [10.595, 5.467, 2.218], [1.138, 0.693, 2.161], [7.054, 3.024, 5.164]], "Si": [[3.721, 7.961, 0.412], [8.89, 4.488, 9.017], [8.907, 8.476, 8.393], [4.729, 8.735, 7.091], [7.396, 9.202, 1.67], [8.489, 4.409, 11.261], [7.253, 5.12, 7.43], [3.523, 9.47, 4.186], [5.894, 3.624, 6.329], [1.1, 9.603, 8.454], [3.874, 5.749, 8.519], [3.124, 4.881, 1.339], [10.267, 2.752, 8.085], [4.387, 11.139, 10.015], [2.29, 0.243, 8.385], [8.644, 3.633, 5.538], [10.609, 5.037, 3.872], [10.053, 0.992, 9.648], [7.671, 7.016, 2.369], [2.285, 3.163, 10.076], [1.607, 8.898, 1.038], [4.185, 0.782, 7.092], [9.544, 6.596, 6.31], [10.0, 7.128, 1.984], [10.253, 10.477, 8.204], [5.442, 5.342, 0.208], [1.154, 4.674, 0.025], [7.381, 6.539, 0.079], [1.352, 3.044, 5.106], [2.254, 7.498, 8.994], [10.248, 1.065, 5.584], [3.104, 4.918, 6.512], [0.469, 6.62, 10.202], [4.392, 8.85, 9.611], [5.115, 9.557, 1.634], [6.842, 8.114, 9.671], [10.141, 6.424, 8.599], [6.449, 0.416, 8.999], [10.89, 8.321, 0.142], [9.21, 10.823, 3.187], [7.275, 2.52, 0.755], [3.949, 0.975, 4.824], [10.528, 4.151, 1.052], [5.045, 3.287, 1.22], [3.972, 3.744, 3.915], [9.277, 2.378, 3.077], [11.024, 1.001, 1.27], [4.487, 3.875, 9.764], [1.951, 5.789, 3.95], [8.833, 9.735, 5.739], [2.278, 11.156, 1.092], [9.118, 10.116, 0.362], [1.649, 0.892, 3.767], [2.006, 7.891, 5.937], [6.353, 10.658, 4.054], [1.656, 0.962, 10.581], [4.502, 0.389, 0.922], [5.84, 6.869, 7.935], [10.703, 8.098, 4.041], [6.106, 10.587, 7.013], [1.878, 8.087, 3.206], [5.426, 2.364, 8.206], [6.462, 2.299, 3.698], [1.299, 2.721, 8.015], [8.027, 0.62, 10.71]]}}, "run_times": ["melt and quenches on learned NEPs in LAMMPS, and an anneal on PET-MAD-S 1.6, 6 runs (97 to 103 atoms): 4,707 to 8,148 s each on 4 vCPUs (AMD EPYC).", "r²SCAN+rVV10 relaxation in VASP, 6 runs (97 to 103 atoms): 244 to 1,604 s each on 16 vCPUs (AMD EPYC, Intel Xeon).", "r²SCAN response to a field in VASP, 4 runs (97 to 103 atoms): 2,100 to 3,584 s each on 16 vCPUs (AMD EPYC).", "r²SCAN+rVV10 force constants in VASP, 4 runs (97 to 103 atoms): 501 to 898 s each on 16 vCPUs (AMD EPYC, Intel Xeon).", "r²SCAN+rVV10 elastic constants in VASP, 6 runs (97 to 103 atoms): 785 to 1,381 s each on 16 vCPUs (AMD EPYC, Intel Xeon).", "HSE06 levels in VASP, 4 runs (97 to 103 atoms): 117 to 188 s each on 16 vCPUs (AMD EPYC, Intel Xeon).", "r²SCAN optical spectrum in VASP, 4 runs (97 to 103 atoms): 412 to 982 s each on 16 vCPUs (AMD EPYC, Intel Xeon).", "r²SCAN response to a field in VASP (again, by damped steps, as the Born charges had missed their sum rule) (97 atoms): 6,382 s on 16 vCPUs (AMD EPYC)."]}